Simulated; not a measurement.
{"material": "amorphous Ti₅₅Al₂₇Nb₁₈", "nominal_atomic_percent": {"Al": 27.0, "Nb": 18.0, "Ti": 55.0}, "how_its_cells_were_made": "The learned potential PET-MAD-S 1.6 cooled 6 melts of about 100 atoms (starting temperature 2000 to 2200 K) at 22 to 210 K/ps, with its pressure corrected to DFT's, to 45% of their starting temperature, and then to 300 K in a few ps. VASP, in r²SCAN at one k-point, without spin, then relaxed each glass's atoms and volume at 0 K. So fast a quench leaves more disorder than a real glass has, and the composition may really crystallise or unmix.", "cell": "Number 2 of 6. One cell's values scatter about the glass's.", "atoms_in_the_cell": {"Al": 28, "Nb": 18, "Ti": 56}, "structure": {"method": "A learned potential's quench, relaxed in r²SCAN by VASP.", "cubic_cell_side_angstrom": 12.03, "positions_angstrom": {"Al": [[4.99, 10.61, 6.05], [2.07, 5.99, 5.02], [9.21, 7.36, 5.71], [3.01, 8.41, 9.61], [4.06, 3.77, 8.13], [6.91, 11.28, 7.72], [11.63, 9.47, 9.96], [2.68, 4.13, 0.81], [3.69, 7.84, 4.08], [2.94, 10.37, 4.29], [5.39, 0.73, 11.79], [8.23, 9.19, 11.93], [11.86, 4.36, 8.05], [11.19, 2.45, 3.3], [8.62, 5.09, 10.98], [1.29, 9.45, 7.88], [1.37, 11.06, 0.62], [8.1, 8.75, 7.6], [11.72, 11.65, 8.26], [0.57, 5.68, 0.22], [11.91, 6.83, 4.0], [6.34, 3.74, 6.41], [2.78, 2.45, 2.76], [9.57, 0.81, 9.18], [1.17, 1.93, 5.01], [11.16, 4.55, 10.53], [6.87, 5.55, 4.5], [5.98, 5.5, 11.78]], "Nb": [[3.86, 11.93, 2.03], [9.25, 3.42, 8.84], [9.74, 6.51, 8.5], [0.02, 11.39, 5.48], [4.07, 5.01, 3.24], [6.91, 0.45, 4.98], [3.75, 1.21, 9.51], [1.23, 8.4, 11.93], [9.71, 0.32, 4.37], [6.7, 4.2, 9.09], [8.63, 3.11, 4.51], [2.53, 1.43, 11.95], [7.24, 2.84, 11.8], [9.29, 4.67, 6.49], [8.08, 1.79, 6.95], [0.62, 6.87, 9.51], [9.06, 10.2, 9.56], [1.91, 4.11, 10.08]], "Ti": [[4.6, 5.84, 6.23], [6.03, 8.0, 5.41], [4.57, 3.43, 10.8], [7.97, 7.99, 3.31], [11.83, 4.29, 5.36], [10.89, 1.92, 6.72], [3.94, 0.78, 4.6], [10.19, 4.47, 1.32], [1.04, 8.81, 5.25], [2.1, 6.81, 2.16], [11.29, 0.07, 11.16], [3.43, 8.35, 6.73], [3.74, 10.61, 11.36], [2.38, 11.77, 6.79], [6.9, 1.36, 9.52], [7.9, 9.91, 5.14], [10.88, 7.32, 1.73], [9.58, 5.56, 3.69], [7.08, 6.33, 7.41], [5.09, 2.92, 1.36], [4.75, 6.17, 9.25], [5.61, 8.7, 8.39], [6.42, 10.58, 10.38], [5.95, 9.97, 1.08], [3.45, 9.08, 1.58], [10.25, 7.37, 11.07], [10.8, 9.73, 0.62], [0.82, 4.5, 2.85], [0.18, 1.99, 9.72], [3.31, 3.53, 5.39], [5.69, 10.0, 3.5], [5.73, 2.84, 3.99], [8.46, 11.94, 11.92], [10.87, 11.99, 1.86], [8.21, 6.79, 0.96], [5.0, 1.34, 7.06], [1.74, 11.4, 9.92], [5.18, 8.21, 11.34], [9.48, 11.35, 6.8], [6.5, 0.55, 2.28], [4.11, 10.76, 8.61], [1.31, 0.13, 3.03], [8.5, 10.57, 2.43], [9.77, 2.37, 11.44], [1.76, 2.46, 7.59], [11.87, 6.8, 6.69], [0.76, 9.29, 2.58], [7.47, 7.4, 9.99], [2.26, 5.75, 7.73], [5.57, 7.06, 2.16], [8.81, 1.89, 2.04], [10.48, 9.3, 4.15], [0.17, 2.65, 0.61], [10.73, 9.09, 7.29], [7.35, 4.44, 2.07], [3.13, 6.36, 11.47]]}}, "density": {"method": "The volume that VASP's r²SCAN gave after the learned potential's quench.", "known_error": "Against 31 measured amorphous metals it was 3% high on average, and its root-mean-square error in a change was 9%.", "g_per_cm3": 4.87}, "resistivity": {"method": "Calculated by the Kubo–Greenwood formula, in r²SCAN without spin, by our plane-wave PAW DFT code, at 500 eV on a shifted 3×3×3 mesh. The formula's delta function is broadened to a half-width of 0.1 eV at 1/e of its height. The conductivity is averaged over the axes. The structure is VASP's relaxed one, with no thermal motion, so the temperature enters only by the Fermi function. Spin–orbit coupling, localisation beyond the cell, and a real sample's impurities, voids and surfaces are left out.", "known_error": "It narrowly missed our bar on 93 measured amorphous metals with under 40% of Mn, Fe and Co. It was about 10% low on average, and the root-mean-square error of the logarithm was 26% (32% among films), against 53% for one constant. By a split made afterwards, the 71 that are based on transition metals give 21% against 28%, with 83% of clearly different pairs in the right order, where our bar is 85%. All ten that measure over 300 µΩ cm came out at 0.4 to 0.7 of that. Only one of the 93 held nitrogen, and none was a boride or phosphide of an early transition metal.", "cautions": ["Some of these results are doubtful; see the notes after them."], "at_300_k_microohm_cm": 185.0, "at_other_broadenings_microohm_cm": {"0.05 eV": 176.0, "0.2 eV": 179.0, "0.4 eV": 170.0}, "notes_on_the_results": {"cautions": ["In this cell, Bragg reflections are stronger than in most of our glasses, and such partial order can lower the resistivity.", "Among the checked alloys that were calculated at 100 to 200 µΩ cm, one constant did as well as this method (22%), so a small difference from another such alloy may not be real."]}}, "density_of_states": {"method": "Our sums over the same levels, in r²SCAN without spin, by our plane-wave PAW DFT code, each broadened by exp(−x²/s²) with s = 0.15 eV, and counting both spins.", "known_error": "It wasn't checked against measurements. A measured Sommerfeld coefficient is larger than the bare one, by the electrons' coupling to vibrations and spins.", "at_the_fermi_level_per_ev_and_atom": 0.96}, "run_times": ["r²SCAN ground state and Kubo–Greenwood sums in our DFT code (102 atoms): 215 s on 16 vCPUs (AMD EPYC)."]}